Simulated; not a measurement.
{"formula": "La3LuSe6", "space_group": "Pnnm", "property": "relaxed structure and ground state", "method": {"name": "PBE+D3", "program": "dft", "in_general": "The crystal is relaxed with density functional theory in a plane-wave PAW code, using PBE+D3, with spin. That is PBE, a GGA functional, with the D3(BJ) correction for dispersion forces. DFT starts from a learned potential's guess (PET-MAD or PET-OMat) where that lies near the starting structure, and from the starting structure too where the guess goes far. A few collinear magnetic orders are tried wherever a moment survives, and the relaxation keeps the starting symmetry unless such an order lowers it. All this is at 0 K, for perfectly ordered crystals, without zero-point energy, spin–orbit coupling or a Hubbard U."}, "structure": {"cell": {"a": 14.579, "b": 17.526, "c": 4.142}, "sites": [["La", "4g", 0.2485, 0.0993, 0], ["La", "4g", 0.3211, 0.8484, 0], ["La", "4g", 0.4493, 0.2826, 0], ["Lu", "2a", 0, 0, 0], ["Lu", "2c", 0, 0.5, 0], ["Se", "4g", 0.1026, 0.2444, 0], ["Se", "4g", 0.1274, 0.891, 0], ["Se", "4g", 0.1868, 0.71, 0], ["Se", "4g", 0.188, 0.4764, 0], ["Se", "4g", 0.4088, 0.5781, 0], ["Se", "4g", 0.4749, 0.1055, 0]], "relaxed_in": "PBE+D3", "starting_structure": "a measured one from the Crystallography Open Database", "before_relaxation": {"space_group": "Pnnm", "cell": {"a": 14.62, "b": 17.574, "c": 4.154}, "sites": [["La", "4g", 0.2483, 0.0998, 0], ["La", "4g", 0.3191, 0.8488, 0], ["La", "4g", 0.4509, 0.2814, 0], ["Lu", "2a", 0, 0, 0], ["Lu", "2c", 0, 0.5, 0], ["Se", "4g", 0.105, 0.2457, 0], ["Se", "4g", 0.1255, 0.8902, 0], ["Se", "4g", 0.1866, 0.7102, 0], ["Se", "4g", 0.1875, 0.4764, 0], ["Se", "4g", 0.4091, 0.5785, 0], ["Se", "4g", 0.4767, 0.1051, 0]]}}, "values": {"volume_Å3_per_atom": 26.46, "density_g_per_cm3": 6.69, "formation_energy_eV_per_atom": -2.031, "band_gap_eV": 0.33, "least_direct_gap_eV": 0.33, "magnetic_order": "none"}, "measured": ["Measured at 193 K: a = 14.620 Å, b = 17.574 Å and c = 4.154 Å (Jin et al., Inorganic Chemistry, 2007; COD 4338937). The relaxed volume is 0.8% smaller. In the measured cell, the relaxed fractional coordinates put every atom within 0.05 Å of its measured place."], "notes_on_the_results": {"notes": ["Relaxed La₃LuSe₆: space group Pnnm, 40 atoms in the primitive cell, 26.46 Å³ per atom, 6.69 g/cm³", "Neighbours: La1 has 8 Se at 2.99 to 3.32 Å [1 more Se at 4.06 Å]. La2 has 7 Se at 2.92 to 3.12 Å. La3 has 8 Se at 3.02 to 3.20 Å. Lu1 has 6 Se (2 at 2.66 and 4 at 2.82 Å) [LuSe₆ octahedron, angles 85 to 95°]. Lu2 has 6 Se (2 at 2.77 and 4 at 2.80 Å) [LuSe₆ octahedron, angles 85 to 95°]. Se1 and Se3 have 5 La at 2.97 to 3.32 Å. Se2 has 1 Lu at 2.66 Å and 3 La (1 at 2.92 and 2 at 3.02 Å). Se4 has 1 Lu at 2.77 Å and 4 La (2 at 3.06 and 2 at 3.13 Å). Se5 and Se6 have 2 Lu at 2.80 to 2.82 Å and 3 La at 3.08 to 3.30 Å.", "Formation energy: −2.031 eV per atom, from double hcp La (space group P6_3/mmc), hcp Lu (space group P6_3/mmc) and trigonal Se (space group P3_121).", "Magnetism: no moments survive from a start with parallel spins.", "Band gap (PBE+D3): 0.33 eV, direct, at Γ."]}, "run_times": {"this_calculation": ["The learned potential PET-MAD, first guess at the structure, which DFT may not use (40 atoms): 10 s on 4 vCPUs (AMD EPYC).", "PBE+D3 single point, 3 runs (40 atoms): from 30 s (12 k-points, light settings) to 59 s (12 k-points, spin-polarised, light settings) on 4 vCPUs (AMD EPYC), summing to 2.4 min.", "PBE+D3 single point, 2 runs (40 atoms): 22 s (60 k-points) and 24 s (48 k-points) on 16 vCPUs (AMD EPYC).", "PBE+D3 relaxation (40 atoms, 16 k-points, 6 steps): 32 s on 16 vCPUs (AMD EPYC).", "PBE+D3 single point with band energies, 2 runs (40 atoms, 24 k-points): 23 s (bands at 5 k-points) and 1.8 min (bands at 68 k-points) on 16 vCPUs (AMD EPYC).", "s-dftd3, D3 dispersion energies at several volumes (40 atoms): 1 s on 4 vCPUs (AMD EPYC).", "Together these used 66 vCPU-minutes."]}}